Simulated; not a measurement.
{"formula": "LaHfGe3", "space_group": "P6_3/mmc", "property": "orbital make-up of the electronic states", "method": {"name": "r²SCAN, with Löwdin's projections of the states", "program": "our DFT code", "known_error": "In our tests on 61 crystals, our DFT code and VASP agreed within 0.05 eV on a centre and 1 point on a share nine times in ten, but another choice of orbitals often changes a share by 10 to 60% of itself, and typically moves a centre by 0.1 eV, or by 0.3 for an early metal's d and 0.7 for a metal's p."}, "notes": ["Our DFT code projects the states on free atoms' orbitals, made orthogonal by Löwdin's method, and our own script averages over energy, so counts and shares are approximate.", "A shell's centre is the mean energy of the middle 80% of its filled states, over all its element's atoms, and its marks are the means around their 10% and 90% points. Its count includes its share of the bonds, so a formally empty shell has one too.", "Energies are from the Fermi level, and states are counted down to −12 eV, or −17 for La 5d, Hf 5d, Ge 4s and Ge 4p. A shell may have gaps between its marks, so its centre is a mean and needn't be a level. Weight in a distant band can pull a mark far out, and the centre too.", "Densities of states are of both spins, and are converged to about 5%, except beside narrow peaks and in dips. Those at the Fermi level are averaged over about 0.1 eV, so beside a steep edge they take in its tail.", "The rest of the states lies in shells that aren't named, such as most elements' outer s, or in no orbital, as between the atoms. Most metals' empty p shells aren't projected on, so their neighbours' counts and shares take in part of that weight.", "The d shell of La is wide enough to take in part of the neighbours' states, so its weight in the filled states and at the Fermi level can be too high.", "The f shell of La is empty in the free atom, so its count is mixed in from other states, and its weight in the filled states and at the Fermi level depends much on the projection.", "These states are calculated without spin–orbit coupling, which would split Hf 5d."], "structure": {"cell": {"a": 6.416, "c": 6.141}, "sites": [["La", "2c", "1/3", "2/3", 0.25], ["Hf", "2a", 0, 0, 0], ["Ge", "6h", 0.7982, 0.5964, 0.25]], "relaxed_in": "r²SCAN", "starting_structure": "a calculated one from the Alexandria database"}, "values": {"filled_shells": {"La 5d": {"electrons_per_atom": 2.0, "centre_eV": -3.04, "lower_mark_eV": -8.6, "upper_mark_eV": -0.9}, "La 4f": {"electrons_per_atom": 0.2, "centre_eV": -1.51, "lower_mark_eV": -5.0, "upper_mark_eV": -0.4}, "Hf 5d": {"electrons_per_atom": 3.2, "centre_eV": -2.45, "lower_mark_eV": -6.9, "upper_mark_eV": -0.7}, "Ge 4s": {"electrons_per_atom": 1.3, "centre_eV": -8.85, "lower_mark_eV": -11.3, "upper_mark_eV": -5.8}, "Ge 4p": {"electrons_per_atom": 2.8, "centre_eV": -2.98, "lower_mark_eV": -7.1, "upper_mark_eV": -1.1}}, "states_at_the_fermi_level_per_eV_per_atom": 0.23, "mean_states_per_eV_per_atom_in_ranges_from_the_fermi_level": {"−1.5 to 0 eV": 0.49, "−0.3 to 0 eV": 0.18, "0 to 0.3 eV": 0.26, "0 to 1.5 eV": 0.46}, "shares_at_the_fermi_level_percent": {"Ge 4p": 35, "Hf 5d": 33, "La 5d": 15, "La 4f": 7, "Ge 4s": 5, "the rest": 5}, "states_at_the_fermi_level_per_eV_per_atom_of_its_element": {"La 5d": 0.17, "La 4f": 0.088, "Hf 5d": 0.39, "Ge 4s": 0.02, "Ge 4p": 0.14}}, "ground_state": {"method": "r²SCAN", "program": "our DFT code", "energy_above_hull_meV_per_atom": 0, "magnetic_order": "none"}, "notes_on_the_results": {"notes": ["Within 1.5 eV of the Fermi level the density of states, per eV and atom and averaged over about 0.1 eV, is highest (0.88) at −1.00 eV. It stays above half of that from −1.68 to −0.68 eV, which reaches beyond those 1.5 eV. Within 1.5 eV of the Fermi level it is lowest (0.14) at −0.30 eV."]}, "run_times": {"this_property": ["Our DFT code, r²SCAN single point with density of states (10 atoms, 294 k-points, 1,584-point k-mesh for the density of states): 21 s on 16 vCPUs (AMD EPYC)."]}}